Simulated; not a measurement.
{"formula": "Sc3MnIr4", "space_group": "P4/mmm", "property": "altermagnetism and spin splitting", "method": {"name": "r²SCAN", "program": "dft", "known_error": "Its classing of a given order agreed with a second analysis for all 137 antiferromagnets in our tests, so it is as sure as the calculated order and structure."}, "notes": ["These values belong to the calculated collinear order, which may well not be the real one, and another order would have others.", "In the calculated order, spins are opposed in half of the Mn–Mn pairs at 3.18 Å and in half at 4.50 Å. The real crystal's pattern can be another.", "The values leave out spin–orbit coupling.", "The remaining notes are on the crystal's structure and ground state.", "r²SCAN can give a metal moments that are too large, or that the real one lacks, and can choose the wrong order."], "caution": "The crystal's structure or ground state is in some doubt; see the notes after the results.", "values": {"is_altermagnet": false, "largest_spin_moment_within_a_sphere_μB": 3.98}, "structure": {"cell": {"a": 3.184, "c": 12.593}, "sites": [["Sc", "1a", 0, 0, 0], ["Sc", "2g", 0, 0, 0.2579], ["Mn", "1b", 0, 0, 0.5], ["Ir", "2h", 0.5, 0.5, 0.128], ["Ir", "2h", 0.5, 0.5, 0.3844]], "relaxed_in": "r²SCAN", "starting_structure": "a calculated one from the Alexandria database"}, "ground_state": {"method": "r²SCAN", "program": "dft", "energy_above_hull_meV_per_atom": 36, "magnetic_order": "antiferromagnetic", "kind_of_order_is_decided_in_this_method": false}, "notes_on_the_results": {"notes": ["It isn't an altermagnet, since a translation takes one spin's atoms to the other's, which makes the two spins' bands the same at every k-point. None of the orders that were searched is one.", "The remaining notes are on the crystal's structure and ground state.", "The magnetic order is undecided, since the lowest states are too close to rank with confidence.", "A non-collinear magnetic order, of which none was calculated, is likely to be lower."]}}